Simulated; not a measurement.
{"formula": "InCrZrS3", "space_group": "Cmcm", "property": "Bader charges", "method": {"name": "r²SCAN, with Bader's analysis of the density", "program": "our DFT code", "known_error": "In our tests on over 100 crystals, our DFT code's and VASP's mean charges of an element differed by 0.01 e in the median, and by about 0.3 e at most, in perchlorates, where our DFT code's match a calculation with all the electrons."}, "notes": ["Sites are numbered by element in the order of the structure's list, and are given only where an element's atoms differ by 0.05 e or more.", "A Bader charge is not an oxidation state: in a salt it's usually smaller, and in an alloy it also counts how the atoms share the space.", "Our own script averages the atoms' charges, and gives any maximum of the density on a bond between two like atoms of a non-metal or metalloid to those atoms.", "Electrons between the atoms, as in an electride, count as an atom's unless the density has a maximum there.", "The remaining notes are on the crystal's structure and ground state.", "A non-collinear magnetic order, of which none was calculated, may be lower.", "Without a U, r²SCAN can turn an insulating sulfide or selenide with moments into a metal, as r²SCAN did GaV₄S₈ in our tests, though most such metals had no gap in HSE06 either.", "r²SCAN can give a metal moments that are too large, or that the real one lacks, and can choose the wrong order."], "caution": "The crystal's structure or ground state is in some doubt; see the notes after the results.", "values": {"mean_charges_e": {"In": 0.55, "Cr": 0.96, "Zr": 2.1, "S": -1.2}, "charges_of_unlike_sites_e": {"S1": -1.25, "S2": -1.18}, "mean_basin_volumes_Å3": {"In": 25.7, "Cr": 12.7, "Zr": 12.5, "S": 25.3}}, "structure": {"cell": {"a": 3.649, "b": 13.657, "c": 10.168}, "sites": [["In", "4c", 0, 0.2729, 0.25], ["Cr", "4c", 0, 0.5979, 0.25], ["Zr", "4a", 0, 0, 0], ["S", "4c", 0, 0.9723, 0.25], ["S", "8f", 0, 0.3681, 0.519]], "relaxed_in": "r²SCAN", "starting_structure": "a calculated one from the Open Quantum Materials Database"}, "ground_state": {"method": "r²SCAN", "program": "our DFT code", "energy_above_hull_meV_per_atom": 73, "magnetic_order": "antiferromagnetic"}, "notes_on_the_results": {"notes": ["The remaining notes are on the crystal's structure and ground state.", "In its magnetic order, a distortion shifts atoms by up to 0.02 Å, which is averaged out in the structure that is given."]}, "run_times": {"this_property": ["Our DFT code, r²SCAN single point with Bader charges (24 atoms, 192 k-points, spin-polarised): 62 s on 16 vCPUs (Intel Xeon)."]}}